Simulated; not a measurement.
{"formula": "Sr3TiV2O9", "space_group": "C2", "property": "magnetic ground state among collinear orders", "method": {"name": "r²SCAN+U (U = 1.4 eV on Ti and 1 eV on V)", "program": "dft", "known_error": "On oxides and halides with a U in our tests, it told rightly whether a magnet has a net moment or is an antiferromagnet in 158 of 184, missed measured ordered moments by 0.3 μB on average, and gave an order to 10 of 11 that really have none. Its competing phases and elements may have used any of our builds. Put on one zero, their energies agreed within 0.13 meV per atom in nine of ten, but about one magnetic run in fifty ended in another state."}, "notes": ["The moments are spins alone, and a site's is that within a sphere whose radius is about 0.4 of its atom's shortest bond.", "A label such as O5 counts that element's sites, in the structure's order.", "A U can give moments to a compound with one d electron that really has none, as it does the metal SrVO₃, and VO₂, whose ions really pair.", "With a U, an order of the d orbitals can distort a crystal far more than it really does."], "caution": "Some of these results are doubtful; see the notes after them.", "values": {"magnetic_order": "antiferromagnetic", "kind_of_order_is_decided_in_this_method": true, "net_moment_μB_per_formula_unit": 0.0, "site_moments_μB": {"V": [0.74, -0.74], "O5": [0.04, -0.04], "O3": [0.04, -0.04]}, "list_of_orders": [{"order": "the ground state's order (spins opposed in none of the V–V pairs at 3.85 Å, all at 3.89 Å, 1/3 at 5.46 Å and all at 5.50 Å)", "energy_meV_per_magnetic_atom": -9.5}, {"order": "spins opposed in none of the V–V pairs at 3.85 Å, all at 3.89 Å, none at 5.46 Å and all at 5.50 Å", "energy_meV_per_magnetic_atom": -7.2}, {"order": "spins opposed in all of the V–V pairs at 3.85 Å, none at 3.89 Å, 1/3 at 5.46 Å and all at 5.50 Å", "energy_meV_per_magnetic_atom": -6.7}, {"order": "spins opposed in all of the V–V pairs at 3.85 Å, none at 3.89 Å, none at 5.46 Å and all at 5.50 Å", "energy_meV_per_magnetic_atom": -3.9}, {"order": "parallel spins", "energy_meV_per_magnetic_atom": 0}, {"order": "spins opposed in all of the V–V pairs at 3.85 Å, all at 3.89 Å, none at 5.46 Å and none at 5.50 Å", "energy_meV_per_magnetic_atom": 19.0}]}, "structure": {"cell": {"a": 9.55, "b": 5.457, "c": 6.714, "beta": 90.93}, "sites": [["Sr", "2a", 0, 0, 0], ["Sr", "4c", 0.1663, 0.5008, 0.3333], ["Ti", "2b", 0, 0.9963, 0.5], ["V", "4c", 0.1662, 0.5019, 0.8354], ["O", "2a", 0, 0.4944, 0], ["O", "4c", 0.0849, 0.7584, 0.6698], ["O", "4c", 0.088, 0.2653, 0.6681], ["O", "4c", 0.1639, 0.0075, 0.3325], ["O", "4c", 0.2491, 0.7303, 0.0007]], "relaxed_in": "r²SCAN+U (U = 1.4 eV on Ti and 1 eV on V)", "starting_structure": "a calculated one from the Alexandria database"}, "ground_state": {"method": "r²SCAN+U", "program": "dft", "energy_above_hull_meV_per_atom": 1}, "notes_on_the_results": {"notes": ["By their coarse meshes of k-points, the list's energies can be several meV off.", "The crystal's relaxation began in space group P-3m1 with 15 atoms in the primitive cell, and didn't keep that symmetry.", "Spins are parallel out to 3.84 Å, and opposed in all of the V–V pairs at 3.90 Å and in 1/3 at 5.46 Å. The spins form (100) layers 1.6 to 3.2 Å apart, two up and two down. The pairs that O bridges at over 140° are V–O–V at 3.84 Å (175°), all parallel; and V–O–V at 3.90 Å (178°), all opposed.", "This is the lowest state found from ten collinear starts. The list's distances and energies, per V, are from rougher runs with fewer k-points, on the structure relaxed from parallel spins. With the two compared states relaxed and with the full k-points, this state lies 9.7 meV per V below parallel spins. The list leaves out further states, from +0.4 up.", "The electrons with a U may settle in several states, and this is the lowest that a search found in this cell. The orbitals with a U have less symmetry than the starting structure, and the atoms were free to follow. A run that starts from free atoms' orbitals, with high parallel spins, ends instead in a metal. That lies 4 meV per atom above the lowest state that a search of the orbitals finds, with both on a starting guess that a learned potential had relaxed and DFT hadn't."]}}